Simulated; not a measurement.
{"formula": "Ca5As3", "space_group": "P6_3/mcm", "property": "Raman spectrum", "method": {"name": "harmonic modes at Γ, from force constants by displacements in r²SCAN+rVV10", "program": "The DFT code, with our own scripts for the modes and their symmetries", "known_error": "In our tests on 8 metals, half of 23 measured Raman lines were met within 2.1%, but three were 13 to 15% off."}, "notes": ["Only a few kinds of bond are examined in naming a mode's motion, so it may also stretch others.", "The lines' areas aren't calculated.", "Scattering by magnons is left out.", "A negative frequency is an imaginary one.", "The k-points can move a metal's low modes far: in our tests a denser mesh raised one by half in one metal, and made a large imaginary one real in another.", "Wavevectors q are in the reciprocal axes of the conventional cell."], "caution": "Some of these results are doubtful; see the notes after them.", "values": {"lines_allowed_by_symmetry": 10, "strongest_line_cm-1": null, "strongest_line_percent_of_area": null, "strongest_line_efficiency_1e-9_per_cm_per_sr": null, "total_efficiency_1e-9_per_cm_per_sr": null, "lines": [{"frequency_cm-1": -1, "symmetry": "E1g", "kinetic_energy_and_motion": "Ca 89%"}, {"frequency_cm-1": 110, "symmetry": "E2g", "kinetic_energy_and_motion": "As 51%, Ca 49%"}, {"frequency_cm-1": 118, "symmetry": "E1g", "kinetic_energy_and_motion": "As 72%, Ca 28%"}, {"frequency_cm-1": 124, "symmetry": "E2g", "kinetic_energy_and_motion": "Ca 79%, As 21%"}, {"frequency_cm-1": 157, "symmetry": "E2g", "kinetic_energy_and_motion": "As 96%"}, {"frequency_cm-1": 158, "symmetry": "E1g", "kinetic_energy_and_motion": "Ca 83%, As 17%; stretches Ca–As"}, {"frequency_cm-1": 159, "symmetry": "A1g", "kinetic_energy_and_motion": "As 91%"}, {"frequency_cm-1": 199, "symmetry": "E2g", "kinetic_energy_and_motion": "Ca 76%, As 24%; stretches Ca–As"}, {"frequency_cm-1": 215, "symmetry": "A1g", "kinetic_energy_and_motion": "Ca 91%"}, {"frequency_cm-1": 264, "symmetry": "E2g", "kinetic_energy_and_motion": "Ca 91%; stretches Ca–As"}], "optical_modes_by_where_symmetry_allows_them": {"Raman": "2A1g + 3E1g + 5E2g", "infrared": "2A2u + 4E1u", "neither Raman nor infrared": "3A2g + B1g + 3B1u + 2B2g + 2B2u + 3E2u"}}, "structure": {"cell": {"a": 8.458, "c": 6.722}, "sites": [["Ca", "4d", "1/3", "2/3", 0], ["Ca", "6g", 0.2538, 0, 0.25], ["As", "6g", 0.6106, 0, 0.25]], "relaxed_in": "r²SCAN+rVV10", "starting_structure": "a calculated one from the Materials Project"}, "ground_state": {"method": "r²SCAN+rVV10", "program": "dft", "energy_above_hull_meV_per_atom": 0, "magnetic_order": "ferromagnetic", "kind_of_order_is_decided_in_this_method": false}, "notes_on_the_results": {"notes": ["In r²SCAN+rVV10 the crystal has no gap, so any laser would be in resonance.", "The lowest frequency is too near zero to tell whether the crystal would distort, since for such a vibration a real one under 23 cm⁻¹ can't be told from an imaginary one.", "Its harmonic spectrum, by frozen waves, leaves it unsettled whether any mode is imaginary. The lowest came out at 13i cm⁻¹ at q = (1/6, 0, 0).", "The remaining notes are on the crystal's structure and ground state.", "The magnetic order is undecided, since a rougher run with opposed spins, which are slight within the atomic spheres, ended near or below parallel spins and wasn't followed up. DFT often gives a metal weak moments that the real one lacks, so this one's may not be real."]}, "run_times": {"this_property": ["r²SCAN+rVV10 finite-difference Γ-point phonons with their ground state (16 atoms, 288 k-points, spin-polarised): 14 min on 16 vCPUs (AMD EPYC)."]}}